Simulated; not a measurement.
{"formula": "BaHfF6", "space_group": "R-3m", "property": "Bader charges", "method": {"name": "r²SCAN, with Bader's analysis of the density", "program": "our DFT code", "known_error": "In our tests on over 100 crystals, our DFT code's and VASP's mean charges of an element differed by 0.01 e in the median, and by about 0.3 e at most, in perchlorates, where our DFT code's match a calculation with all the electrons."}, "notes": ["A Bader charge is not an oxidation state: in a salt it's usually smaller, and in an alloy it also counts how the atoms share the space.", "Our own script averages the atoms' charges, and gives any maximum of the density on a bond between two like atoms of a non-metal or metalloid to those atoms.", "The values leave out spin–orbit coupling.", "The remaining notes are on the crystal's structure and ground state.", "The gap of a halide in r²SCAN is typically 25 to 35% too narrow, by our tests."], "structure": {"cell": {"a": 7.537, "c": 7.525}, "sites": [["Ba", "3a", 0, 0, 0], ["Hf", "3b", 0, 0, 0.5], ["F", "18h", 0.1204, 0.8796, 0.6643]], "relaxed_in": "r²SCAN", "starting_structure": "a calculated one from the Alexandria database"}, "values": {"mean_charges_e": {"Ba": 1.79, "Hf": 2.9, "F": -0.78}, "mean_basin_volumes_Å3": {"Ba": 23.6, "Hf": 9.7, "F": 15.0}}, "ground_state": {"method": "r²SCAN", "program": "our DFT code", "energy_above_hull_meV_per_atom": 36, "magnetic_order": "none"}, "notes_on_the_results": {"notes": ["The remaining notes are on the crystal's structure and ground state.", "The crystal lies 36 meV per atom above another structure of this formula, one built by analogy with a form of BaZrF₆, in space group P2_1/c."]}, "run_times": {"this_property": ["Our DFT code, r²SCAN single point with Bader charges (8 atoms, 320 k-points): 9 s on 4 vCPUs (AMD EPYC)."]}}